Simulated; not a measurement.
{"formula": "C8H14ClNO", "space_group": "P2_1", "property": "spin–orbit splittings at the band edges", "method": {"name": "r²SCAN with spin–orbit coupling", "program": "dft", "known_error": "In our tests on 11 semiconductors with no atom heavier than tellurium, r²SCAN's split-off energies were typically 5% under the measured ones (in Carrier and Wei, arXiv:cond-mat/0403409), while its gaps are usually too narrow, and its spin splittings have had only one test against measurement (Sakano et al., arXiv:1205.3005)."}, "notes": ["The bands, and so the gap, were made self-consistent with spin–orbit coupling, with no atom moved.", "The remaining notes are on the crystal's structure and ground state.", "In a crystal of molecules, the gap in r²SCAN+rVV10 was typically 35 to 45% narrower than by G₀W₀ in our tests."], "values": {"r²SCAN_gap_without_the_coupling_eV": 4.32, "r²SCAN_gap_with_the_coupling_eV": 4.32, "valence_top_at": "Γ", "conduction_bottom_at": "Γ", "valence_spin_splitting_meV": 0, "valence_spin_splitting_coefficient_α_eV_Å": "under 0.05", "conduction_spin_splitting_meV": 0, "conduction_spin_splitting_coefficient_α_eV_Å": "under 0.05"}, "structure": {"cell": {"a": 7.409, "b": 7.228, "c": 8.697, "beta": 105.99}, "sites": [["C", "2a", 0.0531, 0, 0.3439], ["C", "2a", 0.0531, 0.5128, 0.4037], ["C", "2a", 0.094, 0.5281, 0.5697], ["C", "2a", 0.1889, 0.5423, 0.324], ["C", "2a", 0.2786, 0.5734, 0.6504], ["C", "2a", 0.3724, 0.5903, 0.4066], ["C", "2a", 0.416, 0.6053, 0.5726], ["C", "2a", 0.4839, 0.1238, 0.6824], ["H", "2a", -0.0059, 0.4061, 0.7577], ["H", "2a", 0.0891, 0.9783, 0.6642], ["H", "2a", 0.0216, 0.7909, 0.9774], ["H", "2a", 0.091, 0.1313, 0.2981], ["H", "2a", 0.1795, 0.9404, 0.4237], ["H", "2a", 0.1746, 0.9434, 0.9837], ["H", "2a", 0.1524, 0.531, 0.1949], ["H", "2a", 0.2494, 0.6777, 0.8698], ["H", "2a", 0.3139, 0.4561, 0.8755], ["H", "2a", 0.3571, 0.1881, 0.607], ["H", "2a", 0.4443, -0.0062, 0.7291], ["H", "2a", 0.4699, 0.6231, 0.8708], ["H", "2a", 0.4429, 0.1421, 0.3581], ["H", "2a", 0.4583, 0.7126, 0.214], ["O", "2a", 0.1519, 0.8099, 0.9771], ["N", "2a", 0.3308, 0.5832, 0.8246], ["Cl", "2a", 0.2594, 0.2258, 0.0092]], "relaxed_in": "r²SCAN+rVV10", "starting_structure": "a measured one from the Crystallography Open Database"}, "ground_state": {"method": "r²SCAN+rVV10", "program": "dft", "energy_above_hull_meV_per_atom": 94, "magnetic_order": "none"}, "notes_on_the_results": {"notes": ["Without the coupling, neither edge is a threefold level that lies clear of the other bands, so no split-off energy is given.", "Spins at the valence edge: the band's two branches lie within 1 meV of each other. Near Γ they have no splitting that is linear in k, or one with a coefficient under 0.05 eV Å.", "Spins at the conduction edge: the band's two branches lie within 1 meV of each other. Near Γ they have no splitting that is linear in k, or one with a coefficient under 0.05 eV Å.", "The remaining notes are on the crystal's structure and ground state.", "Its volume ends 9% smaller than in the measured structure from which it began. The calculation leaves out thermal and zero-point expansion."]}, "run_times": {"this_property": ["r²SCAN single point, 2 runs (50 atoms): 8 s (24 k-points) and 19 s (90 k-points) on 16 vCPUs (AMD EPYC).", "r²SCAN single point with band energies, 3 runs (50 atoms, 24 k-points): from 12 s (bands at 10 k-points) to 17 s (bands at 74 k-points) on 16 vCPUs (AMD EPYC), summing to 42 s.", "r²SCAN+SOC single point with band energies (50 atoms, 24 k-points, with a search for the band edges over many further k-points): 2.4 min on 16 vCPUs (AMD EPYC).", "Together these used 56 vCPU-minutes."]}}